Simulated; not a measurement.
{"film": "NiSi", "face": "NiSi(111)", "precursor": "Ni(PF3)4", "co_reactants": ["Si2Cl6", "H2"], "about": "A calculated cycle of thermal atomic layer deposition (ALD), in growth on one face of the film itself, so it says nothing of nucleation on another material. Its values are calculated, and use a measurement only where they say so. The precursor and the process may never have been tried, and volatility wasn't calculated. * marks an adsorbed species, (g) a gas and (s) a solid. Formulas show which atoms are joined, and no multiple bonds.", "caveat": "In rev-vdW-DF2's tests of this slab with Cl, CO and an adatom, a finer k-mesh than the energies' moved an energy of adsorption by up to 0.01 eV (0.8%), a wider cell (where the site was the same) by 0.009 eV (0.7%), and more held layers by 0.03 eV (2.3%), where the percentages are of those energies' mean size.", "series": ["Thermal ALD on NiSi(111) with Si2Cl6 and then H2, in which the metal's precursor changes", "Thermal ALD on NiSi(111) from Ni(PF3)4, in which the co-reactant changes", "Thermal ALD from Ni(PF3)4 and Si2Cl6 and then H2, in which the film or its face changes"], "conditions": "Ni(PF3)4 at 10 Pa for 2 s, then Si2Cl6 at 100 Pa for 10 s, then H2 at 100 Pa for 10 s, each followed by 5 s in vacuum.", "method": {"slab": "The slab was cut from the crystal at rev-vdW-DF2's lattice (a = 5.156, b = 3.364, c = 5.600 Å), and is 8.2 Å thick, with its lowest 57% of atoms held and Ni and Si outermost. In rev-vdW-DF2 it had the lowest surface energy, by only 1 to 3%, of 39 endings of 9 low-index faces that aren't polar, each in its smallest cell, at chemical potentials midway between those of the film's equilibria with its two neighbouring solids.", "dft": "Plane-wave PAW DFT in our DFT code. Each adsorbed fragment and each step was calculated alone on a slab about 11 to 14 Å wide. Learned potentials proposed poses and paths, and rev-vdW-DF2 gave the structures and the adsorbates' harmonic vibrations. r²SCAN+rVV10, optB88-vdW and RPBE are single points on those. optB88-vdW is close kin to rev-vdW-DF2, so their agreement shows little. RPBE has no dispersion, and can leave a molecule unbound on those structures, which acts as a false barrier to its landing, so its kinetics means little for bulky precursors.", "network": "The steps were listed by rule: the loss of each ligand, the scissions of small fragments, chosen transfers of H and of ligands, and the ways to volatile products. A step outside that list may be faster. A metal complex or silane that any of our cycles doses is taken only in the pose in which it lands, even where a step makes it on the face. Some have a form that is lower by 0.2 to about 2 eV, so such a step can be far too slow.", "rates": "Harmonic transition-state theory, on the adsorbates' own modes less a saddle's lowest, with those under 50 cm⁻¹ raised to that, and ideal gases with their full entropy. There's no tunnelling, and equivalent paths count once. Diffusion and a molecule's landing in its adsorbed state are assumed to have no barrier. An atom joins or leaves a solid, with no barrier, as a bare adatom. On a flat face a lone one usually lies well above the solid, so the last ligand may leave more easily at a real step or island. A metal atom can also do so with one of the face's O, as at a kink, and in a further run with one halogen. Either can give etching, which may or may not be real. Where DFT's layers of a compound film's own elements, or of Al or Zn, gather into islands, atoms also pass straight between those and the solids, which can speed etching as well as growth, though a step's values are a lone adatom's. Other atoms first have to leave theirs.", "simulation": "Our own mean-field rate equations, with 15 sites a nm² and nothing fitted to measurements, ran from the clean face for up to 100 cycles. Residues can go on building up for thousands, so even a growth that isn't marked as still changing may later fall, or stop. By-products never return, one with a metal, Si or B but no C or H leaves no faster than its vapour pressure in that functional allows (where it isn't also a reactant, and the calculated solids and 100 Pa of O2 can make it up; RPBE's is often many powers of ten above the others', and can give false etching), and the face keeps its structure. In a cycle, residues stay on top and block the face, and a solid that their chemical potentials favour is only noted. The precursor was also run by itself, on the steps that all its cycles on this face share, and once more with its metal's carbides, nitrides, oxides and phosphides free to grow and one atomic layer of the film within reach. Any carbon of its own can also become graphite, with no barrier, in a third such run, and in no other. In those three its own O, and its N except on a nitride, are crowded as its other fragments are. No other solid has a surface of its own, so the model can miss the growth of an oxide that ends a real window. The cycles ended sooner only where they repeated exactly, or were very slow to integrate. Any others are marked as still changing if their deposit varied by over 5% plus 0.005 atoms a nm² in the last 30, unless they swing. A swing's mean can depend on the time steps. The metal and each calculated compound of the film's two elements can grow, with no barrier to nucleation or to mixing, though a bare metal atom reaches a compound only through its pure solid, and one atomic layer of the earlier film can react in each cycle, or in the whole of a reactant's run by itself. Many windows rest on that depth. Si or B that nothing takes up stays adsorbed, so its dose limits itself by assumption. Bare foreign adatoms that are under 1e-20 a site name no solid, unless the face also holds islands of them, or bare carbon chains.", "crowding": "A fragment's binding weakens as in DFT's layers of it, or of one with the same two or more atoms other than H, and steeply beyond the densest, which a small cell can make too sharp for a large ligand. Any other, and NH3, is raised by the layer's spreading pressure times its van der Waals footprint, and if it's volatile by at most its binding. Any attraction in DFT's layers is left out, unless single atoms gather into islands. A gas with a calculated vapour pressure counts as volatile above 1e-4 Pa, a sharp switch that can itself start or stop the growth. Only this cycle's own layers lend their curves, so another cycle on this face may crowd the same fragment differently. A molecule that may lie on top of the layer takes almost no room, so one that evaporates slowly can pile up past a layer. A metal complex's saddle is raised as its reactants are, and any other by the mean of its two sides. There are no hydrogen bonds between unlike species, so NH3 and H2O are hindered too much. In 5678 of our rev-vdW-DF2 calculations of a fragment or a saddle in a layer of another, made after this rule was chosen, the mean rise was 0.52 eV, and 0.80 eV by this rule, whose mean error was 0.50 eV (77% of the rises' mean size). 40% of those layers were of O, CO, Cl or F, and 75% on pure metals. A full layer can jam, since a step's products need their whole size in it, which can give a false lack of growth. Growth can be very sensitive to those sizes: making one residue 7% smaller cut one cycle's a hundredfold, and giving fragments that differ only in H their own sizes, in place of one, moved some onsets by over 200 K, in several functionals alike. The model also assumes that H crowds only H, that bare metal atoms crowd only each other, that a co-reactant's own O, N, halogen, Si, B, Al or Zn species crowd only each other (but for O beside a halide or oxide precursor), and that all the rest crowd each other. In DFT's layers those groups do crowd each other. The assumption stands in for a real layer's defects and for reactions on top of it, so the groups' amounts can add up to more than a real face holds. One further run has a single group."}, "checks_against_measurements": ["This model missed our pass mark against published processes (70% of each outcome right, and temperatures within 50 K, better than guessing their median and 75% in order). So did an earlier version, whose cases guided its changes. It ran at its own doses, on flat faces, and is fitted to no case, but wasn't built blind to any. Growth counted, self-limited or not, at any temperature that the paper tried, unless one foreign solid stayed favoured. The figures are rev-vdW-DF2's. Its new cases are too few for a pass. Of 6 processes that grew the metal, it grew it in 3, but all of those are just old cases with one more dose. In 6 that grew an oxide or a nitride, it grew no metal, but nothing else either. For 7 precursors, its temperatures of decomposition were a mean 219 K from the published ones (42% of the absolute temperature; +162 K with its sign), or 120 K (23%; +40 K) if their carbon can become graphite, against 85 K for guessing their median. Many of the published ones are only upper bounds, and one is disputed. On the old cases, which are no test of the changes, it grew the metal in 19 of the 24 that did (RPBE in 4, and rev-vdW-DF2 in 2 if every adsorbate crowds every other), and wrongly in 3 of the 11 that didn't. It was off by 78 K (16%; +58 K) in 18 lowest reported temperatures of growth, against 47 K for guessing, and by 267 K (50%; +255 K) in 8 of decomposition, or 126 K (24%; +37 K) with graphite, against 86 K. Temperatures outside 50 to 650 °C count as those ends, and without graphite 9 of the 15 precursors didn't decompose below 650 °C. Most of the processes that grew the metal burn the ligands of Ru, Rh or Ir, and none confirms the model's growth from a chloride, or of a silicide or an aluminide.", "Against the tabulated enthalpies of 26 whole reactions of 12 precursors (halides, carbonyls and RuO₄), for each molecule of precursor, the mean absolute error was 1.57 eV (47% of the mean size) in rev-vdW-DF2, 1.59 (47%) in r²SCAN+rVV10, 1.94 (57%) in optB88-vdW and 1.76 (52%) in RPBE. Every one was too far uphill in every method, so the methods' spread doesn't show this error. VASP repeated three of them in all but RPBE, and was a further 0.05 to 0.36 eV uphill (2% to 13% of the error). In rev-vdW-DF2, 93 differences between them of over 0.3 eV (5.1 on average) were 15% off, and 95% had the right sign. So rev-vdW-DF2 missed our pass mark (0.5 eV and 15%). For 3 that burn two precursors' ligands, the mean absolute error was 5.53 eV (8.9% of the mean size) in rev-vdW-DF2, 4.46 (7.1%) in r²SCAN+rVV10, 5.67 (9.1%) in optB88-vdW and 4.88 (7.8%) in RPBE. So rev-vdW-DF2 missed our pass mark (the same).", "Against 15 barriers of small molecules on Ru, Rh, Ir and NiAl, derived from measurements (three are those of functionals that match molecular beams, one of them RPBE), the mean absolute error was 0.41 eV (46% of the mean size) in rev-vdW-DF2, 0.50 (55%) in r²SCAN+rVV10, 0.35 (39%) in optB88-vdW and 0.16 (18%) in RPBE. On average rev-vdW-DF2 put the 7 from the gas 0.56 eV (77%) too low, the 5 splittings on the surface 0.29 eV (31%) too low and the 3 recombinations 0.28 eV (22%) too high. In rev-vdW-DF2, 29 differences between them of over 0.2 eV (0.87 on average) were 58% off, and 86% had the right sign. So rev-vdW-DF2 missed our pass mark (0.2 eV and 25%, with differences under 50% off and 85% right in sign). RPBE met it. Trends between faces are barely tested. No measured case had a halogen, a precursor or a large ligand, or was on Mo or a silicide.", "Against 9 binding energies of H, O and small molecules on Ru, Rh and Ir, derived from measurements, the mean absolute error was 0.33 eV (29% of the mean size) in rev-vdW-DF2, 0.49 (43%) in r²SCAN+rVV10, 0.33 (29%) in optB88-vdW and 0.29 (25%) in RPBE. In rev-vdW-DF2, all of them were too strong. RPBE's error is mostly that of NH₃ and two alkanes, which it binds too weakly or not at all. In rev-vdW-DF2, 7 differences between them of over 0.2 eV (0.61 on average) were 25% off, and 100% had the right sign. So rev-vdW-DF2 missed our pass mark (0.2 eV and 25%, with differences under 50% off and 85% right in sign). Trends between faces are barely tested. No measured case had a halogen, a precursor or a large ligand, or was on Mo or a compound."], "this_network": {"fragments": 57, "steps": {"with a saddle": 63, "with no saddle on their lowest proposed path": 4, "with an estimated top": 3, "dropped, since a fragment of theirs falls apart by itself": 2}, "layers": 11}, "how_steps_are_given": "Each functional's list is the reaction energy and the barrier (electronic, in eV), and log10 of the rate constant per second at 200, 300 and 400 °C. All are for the bare face, and count from reactants that lie apart, so crowding changes them. A rate is the constant times each reactant's coverage, and a landing's is for one site at its dose's pressure. The bonds and the prefactor are rev-vdW-DF2's, and the prefactor goes with the electronic barrier at 300 °C. The lists of fastest steps rank only scissions, chosen transfers and desorption, and not additions or most other reverse steps, which may be faster.", "cycle": {"simulation": "rev-vdW-DF2's at 400 °C", "outcome": "no growth of NiSi", "route": "A closed route for one unit of film, which doesn't run at any useful rate. It's pieced together from the commonest steps in any of that simulation's cycles, with a preference for taking up a co-reactant and for ordinary by-products.", "net": {"reaction": "Ni(PF3)4(g) + 1/2 Si2Cl6(g) + 3/2 H2(g) → NiSi(s) + 4 PF3(g) + 3 HCl(g)", "electronic energy, and free energy at 200, 300 and 400 °C with each gas at 1 bar, in eV": {"rev-vdW-DF2": [3.07, -0.22, -0.84, -1.46], "r²SCAN+rVV10": [3.96, 0.67, 0.04, -0.57], "optB88-vdW": [3.32, 0.03, -0.6, -1.21], "RPBE": [2.52, -0.76, -1.39, -2.01]}, "agreement": "The functionals disagree on the sign at 300 °C, where they differ by up to 1.43 eV, or 199% of its mean size.", "by_other_methods": {"about": "Enthalpy at 298 K, partly from measurement. The gases and the solid's free atoms are in each method, in Gaussians, with rev-vdW-DF2's vibrations. The atoms condense by their elements' measured enthalpies of sublimation (CRC Handbook, 2000), and a compound forms from its elements in rev-vdW-DF2. It has no spin–orbit coupling, whose lowering of a heavy atom would put deposition further downhill. No rate or simulation uses it. Against the tabulated enthalpies of 12 reductions of gaseous halides and oxides by H₂, the mean absolute error was 0.46 eV (20% of the mean size) in ωB97M-V, 0.55 (23%) in ωB97M(2) and 0.35 (15%) in CCSD(T). So ωB97M-V missed our pass mark (0.5 eV and 15%). On the 26 reactions by which the slabs' methods were checked, the mean absolute error was 0.72 eV (21% of the mean size) in ωB97M-V, 0.85 (25%) in ωB97M(2) and 0.32 (9.4%) in CCSD(T). On the 3 that burn ligands, the mean absolute error was 1.68 eV (2.7% of the mean size) in ωB97M-V, 1.68 (2.7%) in ωB97M(2) and 0.32 (2.1%) in CCSD(T) (on the 1 that gave a value). No scored case had Rh or Ir. The double hybrid ωB97M(2) can break down on Ni and Co complexes: it gives 4.0 eV for Ni(CO)4 → Ni + 4 CO, over twice CCSD(T)'s 1.9. No scored case had Co.", "enthalpy_at_25_°C_eV": {"CCSD(T)": 2.87, "ωB97M-V": 2.18, "ωB97M(2)": 4.82}}}, "doses": [{"dose": "Ni(PF3)4", "sum": "12/19 NiSi(s) + Ni(PF3)4(g) → 1/19 Ni31Si12(s) + 4 PF3(g)", "steps": [{"step": "Ni(PF3)4(g) → Ni(PF3)4*", "rev-vdW-DF2": [-0.53, 0.0, 3.6, 3.6, 3.4], "r²SCAN+rVV10": [-0.63, 0.0, 3.6, 3.6, 3.5], "optB88-vdW": [-0.73, 0.0, 3.6, 3.6, 3.5], "RPBE": [0.25, 0.25, -3.7, -3.0, -2.5]}, {"step": "Ni(PF3)4* → Ni(PF3)3* + PF3*", "rev-vdW-DF2": [-1.17, 0.93, 1.8, 3.5, 4.6], "r²SCAN+rVV10": [-1.38, 0.93, 1.8, 3.5, 4.7], "optB88-vdW": [-1.05, 0.91, 1.9, 3.6, 4.8], "RPBE": [-0.45, 1.56, -5.0, -2.1, -0.1], "bonds_at_the_saddle": "Ni–P 2.29 Å", "log10_prefactor": 11.6}, {"step": "Ni(PF3)3* → Ni(PF3)2* + PF3*", "rev-vdW-DF2": [-0.6, 0.45, 7.2, 8.1, 8.7], "r²SCAN+rVV10": [-0.86, 0.4, 7.8, 8.6, 9.1], "optB88-vdW": [-0.46, 0.52, 6.5, 7.5, 8.2], "RPBE": [-0.45, 4.5, 5.8, 6.7], "bonds_at_the_saddle": "Ni–P 3.79 Å", "log10_prefactor": 12.1}, {"step": "Ni(PF3)2* → Ni(PF3)* + PF3*", "rev-vdW-DF2": [-0.47, 0.39, 8.8, 9.5, 10.0], "r²SCAN+rVV10": [-0.45, 0.61, 6.5, 7.6, 8.4], "optB88-vdW": [-0.41, 0.38, 9.0, 9.7, 10.2], "RPBE": [-0.53, 0.44, 8.3, 9.1, 9.6], "bonds_at_the_saddle": "Ni–P 2.54 Å", "log10_prefactor": 13.0}, {"step": "Ni(PF3)* → Ni* + PF3*", "rev-vdW-DF2": [0.82, 0.94, 2.6, 4.3, 5.6], "r²SCAN+rVV10": [0.88, 1.02, 1.7, 3.6, 4.9], "optB88-vdW": [0.83, 0.95, 2.4, 4.2, 5.4], "RPBE": [0.87, 1.04, 1.5, 3.4, 4.8], "bonds_at_the_saddle": "Ni–P 2.26 Å", "log10_prefactor": 12.6}, {"step": "PF3* → PF3(g)", "times": "4", "rev-vdW-DF2": [0.84, 0.84, 8.5, 9.8, 10.7], "r²SCAN+rVV10": [1.15, 1.15, 5.2, 7.1, 8.4], "optB88-vdW": [0.81, 0.81, 8.8, 10.1, 10.9], "RPBE": [0.3, 0.3, 13.0, 13.1, 13.1], "log10_prefactor": 17.2}, {"step": "Ni* → Ni(s)", "reaction_energy_eV": {"rev-vdW-DF2": 0.51, "r²SCAN+rVV10": 0.51, "optB88-vdW": 0.49, "RPBE": 0.59}}, {"step": "31/19 NiSi(s) → 1/19 Ni31Si12(s) + Si*", "times": "0.3871", "reaction_energy_eV": {"rev-vdW-DF2": 0.06, "r²SCAN+rVV10": -0.1, "optB88-vdW": 0.1, "RPBE": 0.0}}, {"step": "31/12 Ni(s) + Si* → 1/12 Ni31Si12(s)", "times": "0.3871", "reaction_energy_eV": {"rev-vdW-DF2": -1.24, "r²SCAN+rVV10": -1.08, "optB88-vdW": -1.18, "RPBE": -1.18}}]}, {"dose": "Si2Cl6", "sum": "1/19 Ni31Si12(s) + 1/2 Si2Cl6(g) → 31/19 NiSi(s) + 3 Cl*", "steps": [{"step": "Si2Cl6(g) → Si2Cl6*", "times": "1/2", "rev-vdW-DF2": [-0.54, 0.0, 4.7, 4.7, 4.6], "r²SCAN+rVV10": [-0.58, 0.0, 4.7, 4.7, 4.6], "optB88-vdW": [0.0, 4.7, 4.7, 4.6], "RPBE": [0.39, 0.39, -4.1, -3.1, -2.4]}, {"step": "Si2Cl6* → SiCl2SiCl3* + Cl*", "times": "1/2", "rev-vdW-DF2": [-1.6, 0.41, 8.0, 8.8, 9.3], "r²SCAN+rVV10": [-1.75, 0.53, 6.8, 7.8, 8.5], "optB88-vdW": [-1.59, 0.45, 7.7, 8.5, 9.1], "RPBE": [-1.28, 0.88, 3.1, 4.7, 5.9], "bonds_at_the_saddle": "Cl–Si 2.18 Å", "log10_prefactor": 12.4}, {"step": "SiCl2SiCl3* → SiCl3* + SiCl2*", "times": "1/2", "rev-vdW-DF2": [-0.8, 0.42, 7.8, 8.6, 9.1], "r²SCAN+rVV10": [-0.9, 0.38, 8.3, 9.0, 9.5], "optB88-vdW": [-0.74, 0.58, 6.2, 7.3, 8.0], "RPBE": [-0.76, 0.91, 2.7, 4.3, 5.5], "bonds_at_the_saddle": "Si–Si 3.25 Å", "log10_prefactor": 12.3}, {"step": "SiCl3* → SiCl2* + Cl*", "times": "1/2", "rev-vdW-DF2": [-0.62, 0.15, 11.2, 11.5, 11.7], "r²SCAN+rVV10": [-0.7, 0.17, 11.0, 11.3, 11.5], "optB88-vdW": [-0.57, 0.21, 10.6, 10.9, 11.2], "RPBE": [-0.58, 0.31, 9.5, 10.1, 10.5], "bonds_at_the_saddle": "Si–Cl 2.98 Å", "log10_prefactor": 12.8}, {"step": "SiCl2* → SiCl* + Cl*", "rev-vdW-DF2": [-0.84, 0.35, 8.6, 9.2, 9.7], "r²SCAN+rVV10": [-1.06, 0.34, 8.7, 9.3, 9.8], "optB88-vdW": [-0.74, 0.46, 7.4, 8.3, 8.9], "RPBE": [-0.78, 0.54, 6.5, 7.6, 8.2], "bonds_at_the_saddle": "Cl–Si 2.42 Å", "log10_prefactor": 12.3}, {"step": "SiCl* → Cl* + Si*", "rev-vdW-DF2": [-0.37, 0.65, 5.4, 6.6, 7.4], "r²SCAN+rVV10": [-0.43, 0.63, 5.6, 6.8, 7.6], "optB88-vdW": [-0.37, 0.72, 4.6, 5.9, 6.9], "RPBE": [-0.32, 0.76, 4.2, 5.6, 6.6], "bonds_at_the_saddle": "Si–Cl 2.78 Å", "log10_prefactor": 12.3}, {"step": "1/19 Ni31Si12(s) + Si* → 31/19 NiSi(s)", "reaction_energy_eV": {"rev-vdW-DF2": -0.06, "r²SCAN+rVV10": 0.1, "optB88-vdW": -0.1, "RPBE": 0.0}}]}, {"dose": "H2", "sum": "3/2 H2(g) + 3 Cl* → 3 HCl(g)", "steps": [{"step": "H2(g) → H2*", "times": "3/2", "rev-vdW-DF2": [-0.07, 0.0, 5.8, 5.7, 5.7], "r²SCAN+rVV10": [-0.06, 0.0, 5.8, 5.7, 5.7], "optB88-vdW": [-0.08, 0.0, 5.8, 5.7, 5.7], "RPBE": [0.02, 0.02, 5.8, 5.7, 5.7]}, {"step": "H2* → 2 H*", "times": "3/2", "rev-vdW-DF2": [-1.15, 0.18, 7.8, 8.0, 8.2], "r²SCAN+rVV10": [-1.43, 0.09, 8.8, 8.9, 8.9], "optB88-vdW": [-1.15, 0.25, 7.1, 7.5, 7.7], "RPBE": [-1.08, 0.28, 6.8, 7.2, 7.5], "bonds_at_the_saddle": "H–H 0.88 Å", "log10_prefactor": 9.6}, {"step": "Cl* + H* → HCl*", "times": "3", "rev-vdW-DF2": [1.89, 1.94, -7.1, -3.6, -1.1], "r²SCAN+rVV10": [2.16, 2.17, -9.5, -5.6, -2.8], "optB88-vdW": [1.92, 2.02, -7.9, -4.3, -1.7], "RPBE": [1.82, 1.96, -7.3, -3.7, -1.2], "bonds_at_the_saddle": "Cl–H 1.40 Å", "log10_prefactor": 13.5}, {"step": "HCl* → HCl(g)", "times": "3", "rev-vdW-DF2": [0.28, 0.28, 11.5, 11.9, 12.1], "r²SCAN+rVV10": [0.29, 0.29, 11.3, 11.7, 12.0], "optB88-vdW": [0.31, 0.31, 11.2, 11.6, 11.9], "RPBE": [-0.04, 0.0, 13.0, 13.1, 13.1], "log10_prefactor": 14.3}]}]}, "competing_reactions": {"fastest_steps_of_each_reactant_and_ligand": {"Ni(PF3)4*": [{"step": "Ni(PF3)4* → Ni(PF3)4(g)", "rev-vdW-DF2": [0.53, 0.53, 12.0, 12.8, 13.1], "r²SCAN+rVV10": [0.63, 0.63, 10.9, 11.9, 12.5], "optB88-vdW": [0.73, 0.73, 9.8, 11.0, 11.8], "RPBE": [-0.25, 0.0, 13.0, 13.1, 13.1], "log10_prefactor": 17.4}, {"step": "Ni(PF3)4* → Ni(PF3)3* + PF3*", "values": "as above"}], "Si2Cl6*": [{"step": "Si2Cl6* → Si2Cl6(g)", "rev-vdW-DF2": [0.54, 0.54, 11.8, 12.6, 13.1], "r²SCAN+rVV10": [0.58, 0.58, 11.5, 12.3, 12.9], "optB88-vdW": [10.1, 11.2, 11.9], "RPBE": [-0.39, 0.0, 13.0, 13.1, 13.1], "log10_prefactor": 17.4}, {"step": "Si2Cl6* → SiCl2SiCl3* + Cl*", "values": "as above"}, {"step": "Si2Cl6* → 2 SiCl3*", "note": "Its top isn't a converged saddle, but is held where a learned potential's was.", "rev-vdW-DF2": [-1.79, 4.9, 6.2, 7.1], "r²SCAN+rVV10": [-1.95, 0.75, 4.4, 5.8, 6.8], "optB88-vdW": [-1.75, 0.76, 4.3, 5.8, 6.8], "RPBE": [-1.47, 1.16, 0.2, 2.3, 3.8], "log10_prefactor": 12.5}], "H2*": [{"step": "H2* → H2(g)", "rev-vdW-DF2": [0.07, 0.07, 10.9, 10.9, 10.8], "r²SCAN+rVV10": [0.06, 0.06, 11.0, 11.0, 10.9], "optB88-vdW": [0.08, 0.08, 10.7, 10.7, 10.7], "RPBE": [-0.02, 0.0, 11.8, 11.6, 11.4], "log10_prefactor": 11.5}, {"step": "H2* → 2 H*", "values": "as above"}], "PF3*": [{"step": "PF3* → PF3(g)", "values": "as above"}, {"step": "PF3* → PF2* + F*", "rev-vdW-DF2": [-1.1, 0.68, 5.7, 6.9, 7.8], "r²SCAN+rVV10": [-1.18, 0.76, 4.9, 6.2, 7.2], "optB88-vdW": [-1.13, 0.7, 5.5, 6.8, 7.7], "RPBE": [-1.11, 0.76, 4.9, 6.3, 7.2], "bonds_at_the_saddle": "P–F 1.96 Å", "log10_prefactor": 12.9}]}, "the_precursor_alone": {"about": "One dose and purge of the precursor on the clean face at 400 °C, in rev-vdW-DF2's simulation.", "gases_given_off_less_taken_up_per_nm2": {}, "left_on_each_nm2": {"Si*": 2.6, "Ni*": 1.2}}, "by_thermodynamics": {"about": "Each reactant's most favourable overall reaction by itself or with the film, whatever its rate, among the calculated solids and this network's gases, by rev-vdW-DF2's free energy at 300 °C.", "Ni(PF3)4": {"reaction": "3 NiSi(s) + Ni(PF3)4(g) → 2/3 Ni5P4(s) + 2/3 NiP2(s) + 3 SiF4(g)", "electronic energy, and free energy at 200, 300 and 400 °C with each gas at 1 bar, in eV": {"rev-vdW-DF2": [-8.94, -10.24, -10.48, -10.72], "r²SCAN+rVV10": [-9.4, -10.7, -10.94, -11.18], "optB88-vdW": [-9.22, -10.51, -10.76, -10.99], "RPBE": [-8.33, -9.62, -9.87, -10.1]}, "agreement": "The functionals agree on the sign at 300 °C, where they differ by up to 1.07 eV, or 10% of its mean size."}, "Si2Cl6": {"reaction": "1/2 NiSi(s) + Si2Cl6(g) → 1/2 NiSi2(s) + 3/2 SiCl4(g)", "electronic energy, and free energy at 200, 300 and 400 °C with each gas at 1 bar, in eV": {"rev-vdW-DF2": [-0.1, -0.37, -0.42, -0.46], "r²SCAN+rVV10": [-0.21, -0.48, -0.53, -0.57], "optB88-vdW": [-0.01, -0.28, -0.33, -0.38], "RPBE": [-0.12, -0.39, -0.44, -0.49]}, "agreement": "The functionals agree on the sign at 300 °C, where they differ by up to 0.20 eV, or 47% of its mean size."}, "H2": "none"}, "decomposition_in_the_gas": {"method": "Single points in Gaussian bases in our DFT code, on PBE0-D3(BJ) structures, for the single steps that a search with the learned potential OrbMol-v2 found likeliest. Saddles have transition-state theory's rates, and bonds that break without one a ceiling, from rejoining at every collision. The rates are for 10 Pa of the vapour in 100 Pa of N2, and are forward ones alone, so less is lost where the products rejoin. Surfaces, chains and routes of several steps aren't counted, and can be far faster. Against 5 measured rates of silanes' and aluminium alkyls' eliminations at high pressure, the rates were off by a mean factor of 18.1 in ωB97M-V, 19.8 in PBE0-D3(BJ) and 86.0 in r²SCAN-D4. As free-energy barriers, in ωB97M-V, 8 differences between them of over 0.2 eV (0.68 on average) were 29% off, and 100% had the right sign. So ωB97M-V missed our pass mark (tenfold, with differences under 50% off and 85% right in sign). No transition metal's rate was checked, nor the slowing at low pressure. These rates aren't in the simulation.", "Ni(PF3)4": {"fastest_at_400_°C": "Ni(PF3)4 → Ni(PF3)3 + PF3", "log10 of a ceiling on the calculated channels' forward rate per second at 200, 300 and 400 °C": {"ωB97M-V": [4.4, 6.3, 6.7], "PBE0-D3(BJ)": [3.4, 6.0, 6.6], "r²SCAN-D4": [0.8, 4.1, 6.1], "ωB97M(2)": [-0.8, 2.8, 5.3], "CCSD(T)": [2.4, 5.4, 6.5]}}, "Si2Cl6": {"fastest_at_400_°C": "Si2Cl6 → SiCl4 + SiCl2", "log10 of the calculated channels' forward rate per second at 200, 300 and 400 °C": {"ωB97M-V": [-7.2, -3.5, -1.0], "PBE0-D3(BJ)": [-7.7, -3.9, -1.3], "r²SCAN-D4": [-7.7, -4.0, -1.3], "ωB97M(2)": [-8.3, -4.4, -1.7], "CCSD(T)": [-8.8, -4.8, -2.1]}}, "H2": {"fastest_at_400_°C": "H2 → 2 H", "log10 of a ceiling on the calculated channels' forward rate per second at 200, 300 and 400 °C": {"ωB97M-V": [-39.8, -31.6, -25.8], "PBE0-D3(BJ)": [-38.0, -30.1, -24.5], "r²SCAN-D4": [-39.4, -31.3, -25.6], "ωB97M(2)": [-39.8, -31.6, -25.8], "CCSD(T)": [-40.2, -31.9, -26.1]}}}}, "simulated_growth": {"about": "Simulated every 25 °C. Growth is the metal's atoms a nm² in the last cycle, and counts from 0.15. It's unlimited, as in chemical vapour deposition, if it's over 30 or if a dose of the precursor by itself still deposits over a quarter as much after 200 to 1,900 s of it, on the shared steps, which lack any traps or routes that this cycle's add. That deposit may then still be changing, by tenfold or more. What one reactant deposits otherwise is named at about that share, and etching is a net loss of the metal. Such rates assume an endless supply of gas. Self-limited growth needn't be saturated, since the cycle may clear the residues that stop a reactant by itself. A window is where growth is self-limited, the metal's share of the deposit is within 9 at.% of the film's, the precursor doesn't go on depositing with its residues, and no foreign solid is named. One is named only if it's favoured at the end of every dose (in unlimited growth, of the precursor's), among the elements and the incomplete set of compounds, nearly all binary, that were calculated. The face also has to hold over one atom a nm² of each of its foreign elements, even if only in whole ligands, so a solid may be favoured within a window too. Of several, the one that gains most for each of its atoms is named, though another may be more stable. All four functionals put every checked deposition from a halide, a carbonyl or RuO4 too far uphill, by about half of its enthalpy's mean size, so a lack of growth, or etching, may be false even where they agree.", "rev-vdW-DF2": {"outcomes": {"50 to 650 °C": "no growth of NiSi"}, "°C": [100, 150, 200, 250, 300, 350, 400], "Ni in a cycle": [0, 0, 0, 0, 0, 0, 0], "Si in a cycle": [0.0076, 0.0074, 0.006, 0, 0, 0.0079, 0.007], "Ni from the precursor alone": [0, 0, 0, 0, 0, 0, 0], "still_changing_in_the_last_cycle": "250, 375 to 525 and 600 °C", "at_400_°C_where_the_cycles_give_no_growth": {"left_on_each_nm2": {"Si*": 2.6, "Ni*": 0.28}, "most_limiting_step": "None was confirmed. Making Si2Cl6* → SiCl2SiCl3* + Cl* ten times faster both ways raises the growth a few cycles later from 0.0041 to 0.013, the most of 7 tried that pile up no residue, but that gain fades. Over the last 20 of 200 more cycles the mean growth is 0.00025 with that haste, and 0.00044 without. No other step was followed so long."}}, "r²SCAN+rVV10": {"outcomes": {"50 to 650 °C": "no growth of NiSi"}, "°C": [100, 150, 200, 250, 300, 350, 400], "Ni in a cycle": [0, 0, 0, 0, 0, 0, 0], "Si in a cycle": [0, 0, 0, 0, 0, 0, 0], "Ni from the precursor alone": [0, 0, 0, 0, 0, 0, 0], "at_400_°C_where_the_cycles_give_no_growth": {"left_on_each_nm2": {"Si*": 2.6, "Ni*": 0.57, "F*": 0.086}, "most_limiting_step": "Ni(PF3)4* → Ni(PF3)3* + PF3*, in the dose and purge of Ni(PF3)4. Its barrier on the bare face is 0.93 eV. Made ten times faster both ways, it raises the growth a few cycles later from 0.0011 to 0.011, the most of 15 tried that pile up no residue. Over the last 20 of 200 more cycles the mean growth is 0.0029 with that haste, and 0.001 without."}}, "optB88-vdW": {"outcomes": {"50 to 650 °C": "no growth of NiSi"}, "°C": [100, 150, 200, 250, 300, 350, 400], "Ni in a cycle": [0, 0, 0, 0, 0, 0.008, 0.01], "Si in a cycle": [0, 0, 0, 0, 0, 0.0084, 0.01], "Ni from the precursor alone": [0, 0, 0, 0, 0, 0.0054, 0.008], "at_400_°C_where_the_cycles_give_no_growth": {"left_on_each_nm2": {"Si*": 2.6, "Ni*": 0.098}, "most_limiting_step": "Ni(PF3)4* → Ni(PF3)3* + PF3*, in the dose and purge of Ni(PF3)4. Its barrier on the bare face is 0.91 eV. Made ten times faster both ways, it raises the growth a few cycles later from 0.01 to 0.078, the most of 11 tried that pile up no residue. Over the last 20 of 200 more cycles the mean growth is 0.093 with that haste, and 0.01 without."}}, "RPBE": {"outcomes": {"50 to 650 °C": "no growth of NiSi"}, "°C": [100, 150, 200, 250, 300, 350, 400], "Ni in a cycle": [0, 0, 0, 0, 0, 0, 0], "Si in a cycle": [0, 0, 0, 0, 0, 0, 0], "Ni from the precursor alone": [0, 0, 0, 0, 0, 0, 0], "at_400_°C_where_the_cycles_give_no_growth": {"left_on_each_nm2": {"Si*": 2.6, "Ni*": 2.1}}}, "rev-vdW-DF2, if every adsorbate crowds every other": {"50 to 650 °C": "no growth of NiSi"}, "rev-vdW-DF2, if a metal atom can join or leave the film with one halogen, as at a kink": {"50 to 650 °C": "no growth of NiSi"}}, "one_simulated_cycle": {"about": "Cycle 100 of rev-vdW-DF2's simulation at 400 °C, on each nm². Only the largest amounts are given.", "doses": [{"dose": "Ni(PF3)4", "gases_given_off_less_taken_up": {}, "left_after_its_purge": {"Si*": 2.6, "Ni*": 0.29}, "change_in_solids": {}}, {"dose": "Si2Cl6", "gases_given_off_less_taken_up": {}, "left_after_its_purge": {"Si*": 2.6, "Ni*": 0.27}, "change_in_solids": {"NiSi(s)": 0.033}}, {"dose": "H2", "gases_given_off_less_taken_up": {"HCl(g)": 0.022, "H2(g)": -0.011}, "left_after_its_purge": {"Si*": 2.6, "Ni*": 0.28}, "change_in_solids": {"NiSi(s)": -0.023}}]}, "simulated_window_up_to_400_°C": {"rev-vdW-DF2": "none", "r²SCAN+rVV10": "none", "optB88-vdW": "none", "RPBE": "none", "agreement": "No functional has one.", "rev-vdW-DF2, if every adsorbate crowds every other": "none", "rev-vdW-DF2, if a metal atom can join or leave the film with one halogen, as at a kink": "none"}}